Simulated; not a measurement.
{"formula": "MgZrF6", "space_group": "Fm-3m", "property": "large polarons", "method": {"name": "r²SCAN, by Fröhlich's model and Feynman's solution of it, from the band masses, the Born charges and the vibrations at Γ", "program": "dft", "known_error": "In our tests on six simple semiconductors and halides, the electrons' coupling lay within 20% of the value that follows from measurements in five (listed by Devreese, arXiv:cond-mat/0004497) and was half of it in CuCl (whose measured phonon we took from memory), and holes, edges of d or f bands and compounds of Pb, Bi or Po weren't tested."}, "notes": ["Masses are in electron masses, at the polar phonons' energy from each band edge, and α is the Fröhlich coupling. The model leaves out short-range forces, which can trap a carrier whatever its α.", "The remaining notes are on the crystal's structure and ground state.", "The gap of a halide in r²SCAN is typically 25 to 35% too narrow, by our tests."], "caution": "Some of these results are doubtful; see the notes after them.", "values": {"electron_frohlich_coupling": null, "electron_polaron_binding_meV": null, "electron_polaron_mass_m_e": null, "hole_frohlich_coupling": null, "hole_polaron_binding_meV": null, "hole_polaron_mass_m_e": null, "mean_longitudinal_polar_phonon_meV": null}, "structure": {"cell": {"a": 7.981}, "sites": [["Mg", "4a", 0, 0, 0], ["Zr", "4b", 0.5, 0.5, 0.5], ["F", "24e", 0.2479, 0, 0]], "relaxed_in": "r²SCAN", "starting_structure": "a calculated one from the Materials Project"}, "ground_state": {"method": "r²SCAN", "program": "dft", "energy_above_hull_meV_per_atom": 0, "magnetic_order": "none"}, "notes_on_the_results": {"notes": ["A vibration at Γ is too near zero to tell whether the crystal would distort. It lies at 18i cm⁻¹, and its kinetic energy is 100% F.", "ε∞ is 1.96. What follows is for the undistorted crystal, and leaves out any vibration that stays imaginary with the long wave's own field. By the others, 1/ε∞ − 1/ε₀, as a mean over directions, is 0.326. The longitudinal polar modes that screen most lie between 32 and 82 meV. Of all this, only ε∞ counts as a value.", "Electrons, at Γ: the conductivity mass is 9.7, and α uses ⟨√m⟩² = 9.4, over 3 bands. Summed over the polar modes, α is 15.42, and with a mean phonon of 60 meV the length √(ħ/2mω) is 2.6 Å. The polaron is bound by 1680 meV, and its mass is 9800. The bands' mixing, which is left out, would make the polaron heavier. By direction and band, the masses run from about 4.7 to 53 or more, so one mass stands for them only roughly. The polaron's binding and mass are unsure, since so strongly coupled a carrier may well trap itself and hop, which a large polaron's model doesn't describe. None of these numbers for the electrons counts as a value, since the crystal may distort.", "Holes, at Γ: the conductivity mass is 3.8, and α uses ⟨√m⟩² = 4.9, over 3 bands. Summed over the polar modes, α is 11.18, and with a mean phonon of 60 meV the length √(ħ/2mω) is 3.6 Å. The polaron is bound by 964 meV, and its mass is 1300. With the band's anisotropy, the coupling is taken to add to the polaron's mass as α = 12.54 would in a round band. The bands' mixing, which is left out, would make the polaron heavier. By direction and band, the masses run from about 2.3 to 62 or more, so one mass stands for them only roughly. The polaron's binding and mass are unsure, since so strongly coupled a carrier may well trap itself and hop, which a large polaron's model doesn't describe. None of these numbers for the holes counts as a value, since the crystal may distort."]}, "run_times": {"this_property": ["r²SCAN DFPT Γ-point phonons, permittivity and Born charges with their ground state (8 atoms, 4×4×4 k-mesh, further k-points of its own for the field's response): 21 s on 4 vCPUs (AMD EPYC).", "r²SCAN single point with band energies (8 atoms, 4×4×4 k-mesh, bands at 49 k-points): 9 s on 4 vCPUs (AMD EPYC).", "Together these used 2.0 vCPU-minutes."]}}